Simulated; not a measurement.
{"subject": "Diffusion of one Pt adatom on bare rutile TiO₂(110)", "series": ["Adatoms on bare rutile TiO₂(110), in which the adatom changes", "Pt adatoms on bare faces of compounds and semiconductors, in which the substrate changes"], "substrate": "The cell has Ti₃₆H₁₂O₇₈ and one adatom, in 10.97 × 10.97 Å at 72°, and is 25.6 Å high. The slab was cut from the bulk crystal, with 3 trilayers, of which the lowest is held. Its back has split water, which stands in for the crystal below. Its lattice constants are r²SCAN+rVV10's. Binding on this face swings with the number of layers. On the bare slab, split water is bound about 0.1 eV (8%) more strongly than the mean for six and seven layers, and NH₃ within 2% of it. The slab's highest filled level lies in its lower half, about 0.3 eV inside the upper half's gap. The clean slab was relaxed in each semilocal method, also from one random shake, which found nothing lower by over 0.02 eV.", "method": {"r²SCAN+rVV10": "Plane-wave PAW in the DFT code, with a cutoff of 570 eV (the middle of a smooth one), 2 × 2 k-points centred on Γ, Gaussian smearing of 0.01 eV extrapolated to zero, and a dipole correction. Spin is collinear, with a free moment. Each site and saddle is converged to 0.03 eV/Å on DFT's own forces, and each saddle's DFT curvature along its path is negative or nearly zero, unless a doubt says otherwise. Forces had an SCF tolerance of 1e-6 eV an atom, which is looser than the default. Each energy had the default, and the program's search for lower electronic states.", "rev-vdW-DF2": "Converged in the same way in the same cell, with a cutoff of 510 eV. Its points began at r²SCAN+rVV10's, and it had no search of its own for other sites or paths.", "PBEsol": "Converged in the same way in the same cell, with a cutoff of 510 eV. Its points began at r²SCAN+rVV10's, and it had no search of its own for other sites or paths.", "HSE06+D3(BJ)": "Single points on r²SCAN+rVV10's structures, at 510 eV, with the search for lower electronic states. D3 has its published weights, under which its coefficients can jump along a path, so the barriers are HSE06's without it. Only each route's highest saddle was repeated.", "search": "The learned potential PET-MAD-S v1.6.0, corrected to this case's 178 r²SCAN+rVV10 points, proposed the structures. From 16 unlike places it found 11 sites and traced 27 paths between sites. Exchange with the surface's atoms isn't covered. Every energy here is DFT's, but which sites a saddle joins, and the stability of each point in other directions, rest on that corrected potential. Routes that stop at a minimum beneath the surface weren't sought.", "left_out": "The energies have no zero-point or thermal part, and no spin–orbit coupling. The cell is neutral, and the surface has no defects but those named."}, "known_errors": ["Against 87 measured barriers on flat faces, mostly of metals, r²SCAN+rVV10's median error is 26% (0.08 eV), more often too high than too low, which misses our mark of 20%. Between cases that share an adatom or a substrate and differ by over 0.1 eV, it has the right order in 169 of 186 pairs, with a mean error of 47% of the mean difference. The measurements have errors too, and those of different laboratories sometimes differ severalfold. Only 9 of them aren't on metals (Ge(001), Si(001), TiO2(110), graphene), and there the median error is 31% (0.09 eV), or 26% in PBEsol.", "Against 26 measured adsorption energies of metal atoms, nearly all on metals, r²SCAN+rVV10's median error is 26% (0.53 eV; always guessing the measured median gives 15%), and it binds too strongly in 21. That misses our mark of 10%.", "A harder search from other starts, begun on another potential, was made for 19 random cases of this sort (4 slower ones, on the less symmetric faces above all, had not ended, and may do worse). It changed 1 of 18 barriers by over 0.03 eV (+0.12 eV), and 3 more had a value in only one of the searches. Rearranged structures are only met by chance, and it met one over 0.1 eV below the usual search's lowest in 4 of those cases. In one its lowest site was 0.1 eV (3%) lower.", "Thicker or wider slabs of this sort weren't tried with an adatom."], "meanings": "An adsorption energy is from the clean slab and the free atom, and is negative where the atom binds. A barrier for hopping is the highest saddle on the lowest route that was found from the adatom's lowest site to a copy of it, less that site's energy. A structure counts as rearranged, and not as a site, if an atom of the slab has left its place, or if the adatom lies over 2 Å below where it would touch the slab from above (by covalent radii).", "energies_eV": {"barrier for hopping, in the easiest direction": {"r²SCAN+rVV10": 0.39, "rev-vdW-DF2": 0.447, "PBEsol": 0.36, "HSE06": 0.399}, "barrier for hopping, in any other direction": {"r²SCAN+rVV10": 0.844, "rev-vdW-DF2": 0.73, "PBEsol": 0.696, "HSE06": 0.663}, "adsorption energy": {"r²SCAN+rVV10": -2.568, "rev-vdW-DF2": -2.523, "PBEsol": -2.705, "HSE06+D3(BJ)": -2.272}}, "agreement_between_methods": ["The barrier for hopping spans 0.087 eV among these 4 methods, or 22% of their mean size.", "The adsorption energy spans 0.433 eV among these 4 methods, or 17% of their mean size.", "They agree on the sign of each energy that more than one of them gives."], "rates_per_second": {"about": "At 25, 100, 250 and 400 °C, for crossing one copy of that saddle from the site that its barrier counts from, by transition-state theory with no tunnelling or recrossing. Every method takes r²SCAN+rVV10's prefactors, which treat the adatom alone, on a held slab, as a quantum harmonic oscillator. The prefactors haven't been checked against measurements, and an error of 0.1 eV in a barrier changes a rate 49-fold at 25 °C and 5.6-fold at 400 °C.", "hopping, in the easiest direction": {"prefactor": "3.0e12, 3.0e12, 3.0e12, 2.9e12 (from vibrations of 1.5, 3.1 and 5.0 THz at the site, and 2.2 and 3.6 THz across the saddle)", "r²SCAN+rVV10": "7.7e5, 1.6e7, 5.2e8, 3.5e9", "rev-vdW-DF2": "8.3e4, 2.7e6, 1.5e8, 1.3e9", "PBEsol": "2.5e6, 4.1e7, 1.0e9, 5.9e9", "HSE06": "5.4e5, 1.2e7, 4.2e8, 3.0e9", "fastest_over_slowest": "30, 15, 6.9, 4.5"}, "hopping, in any other direction": {"prefactor": "3.0e12, 3.0e12, 3.0e12, 3.0e12 (from vibrations of 1.5, 3.1 and 5.0 THz at the site, and 1.5 and 5.4 THz across the saddle)", "r²SCAN+rVV10": "1.6e-2, 1.2e1, 2.2e4, 1.4e6", "rev-vdW-DF2": "1.4e0, 4.1e2, 2.8e5, 1.0e7", "PBEsol": "5.1e0, 1.2e3, 5.9e5, 1.8e7", "HSE06": "1.9e1, 3.3e3, 1.2e6, 3.2e7", "fastest_over_slowest": "1.1e3, 2.8e2, 55, 23"}}, "routes_in_r²SCAN+rVV10": {"barrier for hopping, in the easiest direction": "The route runs along the [001] rows. On the corrected potential the route has 2 moves, of 1.6 and 1.6 Å, and advances by (-2.4, -1.7) Å.", "barrier for hopping, in any other direction": "The route runs across the [001] rows. On the corrected potential the route has 6 moves, of 1.6, 1.6, 1.6, 2.2, 0.8 and 2.2 Å, and advances by (-3.8, 5.2) Å."}, "sites_and_saddles_in_r²SCAN+rVV10": {"lowest site": {"nearest_neighbours_A": "1 O at 1.94, 1 Ti at 2.43", "height_over_the_clean_slab's_outermost_atom_A": 0.98, "most_displaced_atom_of_the_slab": "O, by 0.32 Å", "adatom's_Bader_charge_e": 0.1, "adatom's_Hirshfeld_moment_muB": 0.0, "highest_filled_and_lowest_empty_level_at_the_sampled_k_points_from_the_vacuum_eV": {"r²SCAN+rVV10": [-6.34, -4.78], "HSE06+D3(BJ)": [-6.8, -4.31]}, "atoms_around_the_adatom_A": "Pt 0.00 0.00 0.00; O 0.99 -1.35 -0.99; Ti -0.68 0.93 -2.14; O 1.27 0.94 -2.40; O -1.28 -0.93 -2.40; Ti 2.44 -0.67 -2.16; Ti -0.10 -2.53 -2.16; O -0.26 2.85 -2.02; O -2.64 1.11 -2.01; O 3.51 0.19 -1.01; O -1.24 -3.29 -1.01; Ti 1.61 2.80 -2.46; Ti -3.15 -0.69 -2.46; O 1.21 -1.66 -3.55"}, "saddle of the hop in the easiest direction": {"energy_over_the_lowest_site_eV": 0.39, "nearest_neighbours_A": "1 O at 2.12, 1 O at 2.38, 1 Ti at 2.47", "height_over_the_clean_slab's_outermost_atom_A": 0.71, "most_displaced_atom_of_the_slab": "O, by 0.19 Å", "adatom's_Bader_charge_e": 0.13, "adatom's_Hirshfeld_moment_muB": 0.04, "highest_filled_and_lowest_empty_level_at_the_sampled_k_points_from_the_vacuum_eV": {"r²SCAN+rVV10": [-6.03, -4.89], "HSE06+D3(BJ)": [-6.36, -4.39]}, "adatom's_rough_share_of_the_motion_along_the_path": 0.67, "atoms_around_the_adatom_A": "Pt 0.00 0.00 0.00; O -0.39 -0.58 -2.00; O 1.94 -1.16 -0.73; Ti 0.14 1.44 -2.00; Ti 0.85 -2.21 -1.85; O -1.83 1.49 -1.90; O -0.35 -2.98 -0.73; O 2.08 1.29 -1.93; Ti -2.31 -0.35 -2.15; Ti 3.23 -0.36 -1.81; O 0.61 3.25 -1.81; O -2.76 -2.23 -1.84; O 2.06 -1.29 -3.28; O 0.12 1.37 -3.93"}, "saddle of the hop in another direction": {"energy_over_the_lowest_site_eV": 0.844, "nearest_neighbours_A": "1 O at 1.89, 1 Ti at 2.63", "height_over_the_clean_slab's_outermost_atom_A": 1.53, "most_displaced_atom_of_the_slab": "O, by 0.16 Å", "adatom's_Bader_charge_e": 0.13, "adatom's_Hirshfeld_moment_muB": 0.0, "highest_filled_and_lowest_empty_level_at_the_sampled_k_points_from_the_vacuum_eV": {"r²SCAN+rVV10": [-5.6, -4.95], "HSE06+D3(BJ)": [-5.92, -4.57]}, "adatom's_rough_share_of_the_motion_along_the_path": 0.93, "atoms_around_the_adatom_A": "Pt 0.00 0.00 0.00; O 0.40 1.11 -1.48; Ti -0.91 0.11 -2.47; O -2.20 -0.76 -1.50; O 0.28 -1.48 -2.70; Ti 1.55 1.95 -2.69; O -2.07 1.76 -2.59; O 2.68 0.26 -2.68; Ti 2.20 -1.58 -2.96; O 2.70 2.77 -1.55; O 0.28 1.02 -4.05"}, "other site 1": {"energy_over_the_lowest_site_eV": 0.012, "nearest_neighbours_A": "1 O at 1.94, 1 Ti at 2.43", "height_over_the_clean_slab's_outermost_atom_A": 0.98, "most_displaced_atom_of_the_slab": "O, by 0.33 Å", "adatom's_Bader_charge_e": 0.1, "adatom's_Hirshfeld_moment_muB": 0.0, "highest_filled_and_lowest_empty_level_at_the_sampled_k_points_from_the_vacuum_eV": {"r²SCAN+rVV10": [-6.34, -4.79]}, "atoms_around_the_adatom_A": "Pt 0.00 0.00 0.00; O -0.99 1.35 -0.99; Ti 0.68 -0.93 -2.14; O -1.27 -0.94 -2.39; O 1.28 0.93 -2.39; Ti -2.44 0.67 -2.17; Ti 0.10 2.53 -2.17; O 2.64 -1.11 -2.02; O 0.26 -2.85 -2.02; O -3.51 -0.19 -1.01; O 1.24 3.29 -1.01; Ti -1.61 -2.80 -2.46; Ti 3.15 0.69 -2.46; O -1.21 1.66 -3.55"}, "other site 2": {"energy_over_the_lowest_site_eV": 0.121, "nearest_neighbours_A": "1 O at 1.95, 2 Ti at 2.66, 1 O at 2.86, 2 O at 2.93, 1 Ti at 3.06", "height_over_the_clean_slab's_outermost_atom_A": 0.63, "most_displaced_atom_of_the_slab": "O, by 0.22 Å", "adatom's_Bader_charge_e": 0.06, "adatom's_Hirshfeld_moment_muB": 0.0, "highest_filled_and_lowest_empty_level_at_the_sampled_k_points_from_the_vacuum_eV": {"r²SCAN+rVV10": [-6.35, -4.72]}, "atoms_around_the_adatom_A": "Pt 0.00 0.00 0.00; O -0.29 0.39 -1.89; Ti 1.75 0.18 -1.99; Ti -0.70 -1.62 -1.99; O 1.23 -1.68 -1.95; O -0.26 2.85 -0.64; O -2.64 1.10 -0.64; Ti -1.50 2.04 -1.72; O 2.15 2.08 -1.74; O -2.63 -1.42 -1.74; O 3.62 0.12 -1.77; O -1.21 -3.41 -1.77; Ti 0.94 3.71 -1.71; Ti -3.82 0.22 -1.71; O 1.65 0.26 -3.85; O -0.75 -1.49 -3.85"}, "other site 3": {"energy_over_the_lowest_site_eV": 0.123, "nearest_neighbours_A": "1 O at 1.95, 2 Ti at 2.66, 1 O at 2.85, 2 O at 2.92, 1 Ti at 3.05", "height_over_the_clean_slab's_outermost_atom_A": 0.62, "most_displaced_atom_of_the_slab": "O, by 0.22 Å", "adatom's_Bader_charge_e": 0.06, "adatom's_Hirshfeld_moment_muB": 0.0, "highest_filled_and_lowest_empty_level_at_the_sampled_k_points_from_the_vacuum_eV": {"r²SCAN+rVV10": [-6.34, -4.72]}, "atoms_around_the_adatom_A": "Pt 0.00 0.00 0.00; O 0.29 -0.39 -1.89; Ti -1.76 -0.17 -1.98; Ti 0.70 1.63 -1.99; O -1.23 1.69 -1.94; O 0.25 -2.84 -0.64; O 2.63 -1.09 -0.63; Ti 1.49 -2.04 -1.72; O -2.15 -2.07 -1.74; O 2.63 1.43 -1.74; O -3.62 -0.11 -1.75; O 1.21 3.42 -1.75; Ti -0.95 -3.70 -1.71; Ti 3.82 -0.21 -1.70; O -1.66 -0.24 -3.84; O 0.74 1.51 -3.84"}}, "clean_surface": {"band_edges_on_a_Γ_centred_2x2_mesh_from_the_vacuum_eV": {"r²SCAN+rVV10": [-7.53, -5.3], "HSE06+D3(BJ)": [-8.27, -4.88]}, "the_same_at_the_k_points_of_the_adatom's_runs,_which_can_miss_the_edges": {"r²SCAN+rVV10": [-7.53, -5.3], "HSE06+D3(BJ)": [-8.27, -4.88]}}, "free_atom": {"moment_muB": {"r²SCAN+rVV10": 2.0, "rev-vdW-DF2": 2.0, "PBEsol": 2.0, "HSE06+D3(BJ)": 2.0}, "has_fractional_occupations_in": ["rev-vdW-DF2", "PBEsol"]}, "run_times": ["r²SCAN+rVV10 relaxation of a clean slab (126 atoms): 224 s on 16 vCPUs (AMD EPYC).", "search for sites and paths on the learned potential PET-MAD-S v1.6.0 (127 atoms): 3,139 s on 16 vCPUs (AMD EPYC).", "r²SCAN+rVV10 single points that steer the search in the DFT code, 14 runs (127 atoms): 210 to 1,086 s each on 16 vCPUs (AMD EPYC, AMD EPYC 9755, Intel Xeon).", "search for sites and paths on the learned potential PET-MAD-S v1.6.0, corrected to the DFT points so far, 8 runs (127 atoms): 3,780 to 12,380 s each on 16 vCPUs (AMD EPYC, Intel Xeon).", "r²SCAN+rVV10 single points that steer the search in the DFT code, 8 runs (127 atoms): 15 to 41 s each on one H100.", "r²SCAN+rVV10 points that settle a minimum, and its search for lower states, in the DFT code, 7 runs (127 atoms): 62 to 118 s each on one H100.", "r²SCAN+rVV10 points that settle a saddle, and its search for lower states, in the DFT code, 14 runs (127 atoms): 55 to 177 s each on one H100.", "r²SCAN+rVV10 single point of a clean slab, with the search for lower states, in the DFT code (126 atoms): 165 s on 16 vCPUs (AMD EPYC).", "r²SCAN+rVV10 states of a free atom in the DFT code (1 atoms): 323 s on 8 vCPUs (AMD EPYC).", "r²SCAN+rVV10 single point of a clean slab, for its band edges, in the DFT code (126 atoms): 7 s on one H200.", "r²SCAN+rVV10 single points for the adatom's vibrations in the DFT code, 3 runs (127 atoms): 37 to 41 s each on one H100.", "rev-vdW-DF2 relaxation of a clean slab, 2 runs (126 atoms): 96 to 122 s each on 16 vCPUs (AMD EPYC).", "rev-vdW-DF2 single point of a clean slab, with the search for lower states, in the DFT code (126 atoms): 96 s on 16 vCPUs (AMD EPYC).", "rev-vdW-DF2 states of a free atom in the DFT code (1 atoms): 52 s on 8 vCPUs (AMD EPYC).", "rev-vdW-DF2 points that settle a minimum, and its search for lower states, in the DFT code, 3 runs (127 atoms): 30 to 51 s each on one H100.", "rev-vdW-DF2 points that settle a saddle, and its search for lower states, in the DFT code, 4 runs (127 atoms): 60 to 81 s each on one H100.", "PBEsol relaxation of a clean slab, 2 runs (126 atoms): 41 to 105 s each on 16 vCPUs (AMD EPYC).", "PBEsol single point of a clean slab, with the search for lower states, in the DFT code (126 atoms): 71 s on 16 vCPUs (AMD EPYC).", "PBEsol states of a free atom in the DFT code (1 atoms): 22 s on 8 vCPUs (AMD EPYC).", "PBEsol points that settle a minimum, and its search for lower states, in the DFT code, 3 runs (127 atoms): 32 to 62 s each on one H100.", "PBEsol points that settle a saddle, and its search for lower states, in the DFT code, 4 runs (127 atoms): 47 to 103 s each on one H100.", "HSE06+D3(BJ) single point of a clean slab, with the search for lower states, in the DFT code (126 atoms): 57 s on one H200.", "HSE06+D3(BJ) states of a free atom in the DFT code (1 atoms): 70 s on 8 vCPUs (AMD EPYC).", "HSE06+D3(BJ) single point of a clean slab, for its band edges, in the DFT code (126 atoms): 9 s on one H200.", "HSE06+D3(BJ) single points, with the search for lower states, in the DFT code (127 atoms): 230 s on one H100."]}